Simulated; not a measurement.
{"formula": "HfTi2Zn", "space_group": "P4/mmm", "property": "magnetic ground state among collinear orders", "method": {"name": "r²SCAN", "program": "dft", "known_error": "On metals with no moment on V to Ni or in an f shell in our tests, it told rightly whether a magnet has a net moment or is an antiferromagnet in 4 of 7, gave moments to 7 of 18 that have no magnetic order, and made weak magnets' moments several times too large. Its competing phases and elements may have used any of our builds. Put on one zero, their energies agreed within 0.13 meV per atom in nine of ten, but about one magnetic run in fifty ended in another state."}, "notes": ["The moments are spins alone, and a site's is that within a sphere whose radius is about 0.4 of its atom's shortest bond.", "The values with spin–orbit coupling rest on a further run, with no atom moved and the spins started along c. All the others leave it out.", "r²SCAN can give a metal moments that are too large, or that the real one lacks, and can choose the wrong order."], "caution": "Some of these results are doubtful; see the notes after them.", "values": {"magnetic_order": "antiferromagnetic", "kind_of_order_is_decided_in_this_method": true, "net_moment_μB_per_formula_unit": 0.0, "site_moments_μB": {"Ti": [0.79, -0.79]}, "with_spin_orbit": {"sizes_of_spin_moments_μB": {"Ti": 0.78}}, "without_it_on_the_same_k_points": {"sizes_of_spin_moments_μB": {"Ti": 0.79}}, "list_of_orders": [{"order": "the ground state's order (spins opposed in all of the Ti–Ti pairs at 2.89 Å and all at 4.14 Å)", "energy_meV_per_magnetic_atom": -25}, {"order": "spins opposed in none of the Ti–Ti pairs at 2.89 Å and all at 4.14 Å", "energy_meV_per_magnetic_atom": -15.3}, {"order": "spins opposed in half of the Ti–Ti pairs at 2.89 Å and none at 4.14 Å (0.5 μB on Ti)", "energy_meV_per_magnetic_atom": -6.0}, {"order": "no moments", "energy_meV_per_magnetic_atom": 0}]}, "structure": {"cell": {"a": 4.105, "c": 4.154}, "sites": [["Hf", "1a", 0, 0, 0], ["Ti", "2e", 0, 0.5, 0.5], ["Zn", "1c", 0.5, 0.5, 0]], "relaxed_in": "r²SCAN", "starting_structure": "a calculated one from the Alexandria database"}, "ground_state": {"method": "r²SCAN", "program": "dft", "energy_above_hull_meV_per_atom": 56}, "notes_on_the_results": {"notes": ["By their coarse meshes of k-points, the list's energies can be several meV off.", "Spins are opposed in all of the Ti–Ti pairs at 2.90 Å and in none at 4.10 Å.", "This is the lowest state found from nine collinear starts. The list's distances and energies, per Ti, are from rougher runs with fewer k-points, on the structure relaxed from parallel spins. With the two compared states relaxed and with the full k-points, this state lies 26 meV per Ti below the state without moments."]}}